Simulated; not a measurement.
{"formula": "Ag2TeO3", "space_group": "P2_1/c", "property": "electric field gradients and quadrupole couplings", "method": {"name": "r²SCAN", "program": "dft", "known_error": "In our tests on 74 crystals, 83 quadrupole couplings of various elements lay typically 10% from the measured ones, and within 25% four times in five, though small ones can be far off."}, "notes": ["The gradients are for atoms at rest. Vzz is the tensor's principal value of largest size. A coupling is the size of eQVzz/h, for the isotope's tabulated quadrupole moment Q (Stone, IAEA, INDC(NDS)-0833, 2021). A site's number counts its element's sites in the structure's order.", "Spin–orbit coupling is left out, which can move the gradients at and beside Te. In our tests it moved some heavy elements' by next to nothing, and Bi's in Bi₂Se₃ by over half.", "The remaining notes are on the crystal's structure and ground state.", "r²SCAN puts Cu's and Ag's filled d levels too high, so such a compound's gap is typically 0.8 to 1.5 eV too narrow, and can close."], "caution": "Some of these results are doubtful; see the notes after them.", "values": {"sites": {"Ag1": {"Vzz_1e21_V_per_m2": 6.9, "asymmetry": 0.89}, "Ag2": {"Vzz_1e21_V_per_m2": 8.37, "asymmetry": 0.82}, "Te": {"Vzz_1e21_V_per_m2": -41.1, "asymmetry": 0.07}, "O1": {"Vzz_1e21_V_per_m2": 8.94, "asymmetry": 0.31, "Vzz_axis": "towards a neighbouring Te", "isotope": "17O", "quadrupole_coupling_size_MHz": 5.54, "highest_NQR_line_MHz": 1.63}, "O2": {"Vzz_1e21_V_per_m2": 8.99, "asymmetry": 0.21, "Vzz_axis": "towards a neighbouring Te", "isotope": "17O", "quadrupole_coupling_size_MHz": 5.57, "highest_NQR_line_MHz": 1.66}, "O3": {"Vzz_1e21_V_per_m2": 8.14, "asymmetry": 0.25, "Vzz_axis": "towards a neighbouring Te", "isotope": "17O", "quadrupole_coupling_size_MHz": 5.04, "highest_NQR_line_MHz": 1.49}}}, "structure": {"cell": {"a": 4.912, "b": 10.467, "c": 7.149, "beta": 93.43}, "sites": [["Ag", "4e", 0.2635, 0.0737, 0.3861], ["Ag", "4e", 0.2625, 0.7521, 0.8867], ["Te", "4e", 0.2427, 0.0978, 0.8642], ["O", "4e", 0.1409, 0.611, 0.6277], ["O", "4e", 0.2424, 0.531, 0.1799], ["O", "4e", 0.2753, 0.2377, 0.6997]], "relaxed_in": "r²SCAN", "starting_structure": "a measured one from the Crystallography Open Database"}, "ground_state": {"method": "r²SCAN", "program": "dft", "energy_above_hull_meV_per_atom": 32, "magnetic_order": "none"}, "notes_on_the_results": {"notes": ["By Löwdin's projections, O1's p orbital along the axis of Vzz holds 1.50 electrons, and the two across it 1.78 each on average; O2's p orbital along the axis of Vzz holds 1.50 electrons, and the two across it 1.78 each on average; O3's p orbital along the axis of Vzz holds 1.51 electrons, and the two across it 1.78 each on average. These counts move charge from anions to cations, so they compare only between sites with like neighbours, and to about 0.03 electron. In our tests such counts followed large changes of a gradient, but not always those of about 10%.", "Where the asymmetry is near 1, Vzz's sign and axis say little."]}, "run_times": {"this_property": ["r²SCAN single point with electric field gradients (24 atoms, 120 k-points): 12 s on 16 vCPUs (AMD EPYC).", "r²SCAN single point (24 atoms, 120 k-points): 18 s on 16 vCPUs (AMD EPYC).", "Together these used 8.0 vCPU-minutes."]}}